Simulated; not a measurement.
{"formula": "ZnIn2Te4", "space_group": "I-4", "property": "an insulator's optical gap, which is its quasiparticle gap less the exciton's binding", "method": {"name": "G₀W₀ with the Wannier–Mott model, starting from the crystal as relaxed in r²SCAN+rVV10", "program": "dft", "as_run": ["Optical gap by G₀W₀, with the Wannier–Mott model in place of the Bethe–Salpeter equation, in the DFT code, from r²SCAN's states on its structure from r²SCAN+rVV10. Spin–orbit coupling, phonons and the ions' screening are left out."], "by_quantity": ["optical gap: G₀W₀ and the Wannier–Mott model, for the lowest exciton, which may be dark or indirect; with the binding by the Wannier–Mott model"], "in_general": "The lowest singlet exciton's binding energy is taken off G₀W₀'s gap from r²SCAN, which copper can make 1 eV too low. Spin–orbit coupling, phonons and the ions' screening are left out. The result missed 45 measured optical gaps above 3 eV by 0.4 eV on average, against HSE06's 0.8. It was 0.3 eV too high in d⁰ and f⁰ oxides under 5 eV, probably partly because our basis is incomplete, and averaged 0.3 too low above 5 eV. The DFT code calculates the quasiparticle levels and solves the equation. Our own scripts extrapolate both in k-points and basis, subtract the binding from the gap, and use the Wannier–Mott formula for an exciton that is too wide.", "caveats": ["No parameter was fitted to measurement, but r²SCAN is G₀W₀'s usual start here because it came nearest to measured gaps in tests, which may have included this crystal."]}, "notes": ["Optical gap by G₀W₀, with the Wannier–Mott model in place of the Bethe–Salpeter equation, in the DFT code, from r²SCAN's states on its structure from r²SCAN+rVV10. Spin–orbit coupling, phonons and the ions' screening are left out."], "structure": {"cell": {"a": 6.157, "c": 12.335}, "sites": [["Zn", "2a", 0, 0, 0], ["In", "2b", 0, 0, 0.5], ["In", "2c", 0, 0.5, 0.25], ["Te", "8g", 0.2134, 0.2648, 0.8676]], "relaxed_in": "r²SCAN+rVV10", "starting_structure": "a calculated one from the Materials Project"}, "values": {"optical_gap_by_G₀W₀_and_the_Wannier–Mott_model_in_eV": "1.92 (with the binding by the Wannier–Mott model)", "energy_of_the_lowest_direct_exciton_by_G₀W₀_and_the_Wannier–Mott_model_in_eV": 1.92, "excess_of_the_least_direct_gap_over_the_band_gap_by_G₀W₀_before_the_exciton_in_eV": 0, "binding_energy_of_the_exciton_that_the_optical_gap_counts_in_eV": "0.02 (by the Wannier–Mott model)", "band_gap_by_G₀W₀_before_the_exciton_in_eV": 1.94, "is_found_to_have_a_dark_or_weak_lowest_exciton_with_no_bright_line_within_0.4_eV_(counted_as_no_if_its_brightness_isn't_calculated)": false}, "notes_on_the_results": {"notes": ["Band gap by G₀W₀: 1.94 eV, direct, at Γ.", "The bands' curvature at r²SCAN's least direct gap suggests an exciton with a radius of 53 Å, too wide for the equation's k-meshes, so the equation wasn't tried. The Wannier–Mott model stands in, with r²SCAN's masses and an electronic permittivity of 8.74 by perturbation theory. It gives a binding energy of 0.02 eV. The exciton's brightness isn't calculated.", "Optical gap: 1.92 eV, with a numerical error of about 0.06 eV.", "Spin–orbit coupling narrows r²SCAN's gap by 0.27 eV, which isn't included."], "on_the_method": {"caveats": ["The bands' curvature at r²SCAN's least direct gap suggests an exciton with a radius of 53 Å, too wide for the equation's k-meshes, so the equation wasn't tried. The Wannier–Mott model stands in, with r²SCAN's masses and an electronic permittivity of 8.74 by perturbation theory. It gives a binding energy of 0.02 eV."], "uncertainty_of_the_calculation": {"optical gap": "0.06 eV"}}}, "run_times": {"this_calculation": ["G₀W₀@r²SCAN quasiparticle energies with their ground state, 3 runs (7 atoms): from 25 s (32 k-points, 582 bands, 100 eV screening cutoff) to 56 s (4 k-points, 2,289 bands, 260 eV screening cutoff) on 16 vCPUs (AMD EPYC), summing to 1.8 min.", "G₀W₀@r²SCAN quasiparticle energies with their ground state, 3 runs (7 atoms, 4 k-points): from 14 s (582 bands, 100 eV screening cutoff) to 44 s (1,188 bands, 165 eV screening cutoff) on 4 vCPUs, summing to 84 s.", "r²SCAN+rVV10 single point with band energies (7 atoms, 36 k-points, bands at 11 k-points): 5 s on 4 vCPUs (AMD EPYC 9R45).", "r²SCAN single point, 2 runs (7 atoms): 5 s (36 k-points) and 62 s (200 k-points) on 4 vCPUs.", "r²SCAN single point with band energies, 3 runs (7 atoms): from 14 s (36 k-points, bands at 18 k-points) to 30 s (36 k-points, bands at 62 k-points) on 4 vCPUs, summing to 59 s.", "r²SCAN DFPT permittivity and Born charges with their ground state (7 atoms, 200 k-points, 480-point k-mesh for the field's response in a reduced basis, 960-point k-mesh for the sum of the electric susceptibility): 5.1 min on 16 vCPUs (AMD EPYC).", "r²SCAN+SOC single point with band energies (7 atoms, 36 k-points, with a search for the band edges over many further k-points): 6 s on 16 vCPUs (AMD EPYC).", "Together these used 2.1 vCPU-hours."]}}